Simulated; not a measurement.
{"formula": "IrPtGe6S2", "space_group": "P-1", "property": "Mössbauer parameters", "of": {"nucleus": "193Ir"}, "method": {"name": "r²SCAN", "program": "dft", "known_error": "These runs use's own PAW data, which differ from the ground state's."}, "notes": ["Spin–orbit coupling is left out, which can move the gradients at and beside Ir and Pt. In our tests it moved some heavy elements' by next to nothing, and Bi's in Bi₂Se₃ by over half."], "structure": {"cell": {"a": 6.262, "b": 6.303, "c": 6.353, "alpha": 114.08, "beta": 119.24, "gamma": 90.52}, "sites": [["Ir", "1a", 0, 0, 0], ["Pt", "1e", 0.5, 0.5, 0], ["Ge", "2i", 0.1762, 0.6748, 0.093], ["Ge", "2i", 0.1841, 0.2906, 0.4863], ["Ge", "2i", 0.3924, 0.1583, 0.0632], ["S", "2i", 0.2315, 0.6909, 0.4975]], "relaxed_in": "r²SCAN", "starting_structure": "a calculated one from the Alexandria database"}, "values": {"sites": {"Ir": {"isomer_shift_mm_per_s": 0.07, "quadrupole_splitting_mm_per_s": 2.77, "Vzz_1e21_V_per_m2": 17.7, "asymmetry": 0.32, "Vzz_axis": "at 87° to its shortest bond (to Ge)"}}}, "ground_state": {"method": "r²SCAN", "program": "dft", "energy_above_hull_meV_per_atom": 123, "magnetic_order": "none"}, "notes_on_the_results": {"notes": ["The parameters are for atoms at rest. Velocities are for the γ ray of 73 keV. The splitting has the sign of eQVzz, for the ground level's tabulated quadrupole moment Q of +751 mb (Stone, IAEA, INDC(NDS)-0833, 2021).", "By Löwdin's projections in the DFT code, Ir's d orbitals hold 8.07 electrons, and dxy + dx²−y² − (dxz + dyz)/2 − dz² is +0.07, with z along the axis of Vzz. These counts move charge from anions to cations, so they compare only between sites with like neighbours, and to about 0.03 electron. A positive imbalance makes Vzz more positive, but uneven p orbitals, which aren't counted, often outweigh it.", "The isomer shift is against Ir metal, from the density at the nucleus by a straight line that is fitted to the measured shifts of 7 sites. So few sites make the known error itself unsure, and five of them are complex ions, which we calculated in salts of our own choice."]}, "run_times": {"this_property": ["r²SCAN single point with electric field gradients (10 atoms, 13×13×13 k-mesh): 2.8 min on 16 vCPUs (Intel Xeon).", "r²SCAN single point with electric field gradients on a coarser k-mesh as a check (10 atoms, 10×10×10 k-mesh): 45 s on 16 vCPUs (Intel Xeon).", "r²SCAN single point (10 atoms, 504 k-points): 17 s on 16 vCPUs (AMD EPYC).", "Together these used 62 vCPU-minutes."]}}